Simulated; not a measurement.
{"formula": "Bi2RuO5", "space_group": "P2_1/c", "property": "refractive index and optical absorption", "method": {"name": "r²SCAN by independent particles, moved to HSE06's gap, without excitons, local fields, phonons or spin–orbit coupling", "program": "dft", "known_error": "We have no test on magnets, and in our tests on 54 other crystals with direct gaps over 1.2 eV, it missed the refractive index measured below the gap by 3% on average."}, "notes": ["Spin–orbit coupling, which is left out, may change the gap and this spectrum.", "The onsets share the error of HSE06's gap. In our one test on a magnet of a 4d or 5d metal HSE06's gap was about 2 eV wider than the measured one, and in 44 magnetic insulators of 3d metals it missed by 0.7 eV on average.", "The remaining notes are on the crystal's structure and ground state.", "The magnetic orders were compared without spin–orbit coupling, which is strong on Ru, and can change which is lowest.", "r²SCAN can choose the wrong magnetic order, or give one to a crystal that really has none."], "caution": "Some of these results are doubtful; see the notes after them.", "structure": {"cell": {"a": 3.893, "b": 15.271, "c": 7.948, "beta": 93.95}, "sites": [["Bi", "4e", 0.1831, 0.2454, 0.3205], ["Bi", "4e", 0.2488, 0.5758, 0.8661], ["Ru", "4e", 0.2404, 0.5672, 0.4175], ["O", "4e", 0.1432, 0.172, 0.5808], ["O", "4e", 0.205, 0.5013, 0.212], ["O", "4e", 0.242, 0.6422, 0.6289], ["O", "4e", 0.2569, 0.0458, 0.063], ["O", "4e", 0.2714, 0.6774, 0.2822]], "relaxed_in": "r²SCAN", "starting_structure": "a calculated one from the Alexandria database"}, "values": {"refractive_index_at_long_wavelengths": 2.73, "electronic_permittivity": 7.45, "refractive_index_at_589_nm": 2.98, "refractive_index_at_589_nm_by_polarisation": {"along b": 2.66, "perpendicular to the ab plane": 2.76, "along a": 3.47}, "birefringence_at_long_wavelengths": 0.415, "birefringence_at_589_nm": 0.817, "abbe_number": null, "onset_of_direct_absorption_at_1_per_μm_eV": 1.7, "onset_above_band_gap_eV": 0.04, "onset_of_direct_absorption_at_10_per_μm_eV": 1.99, "direct_absorption_at_589_nm_per_μm": 7.9, "efficiency_of_an_ideal_solar_cell_0.5_μm_thick_by_direct_absorption_percent": 28.0}, "ground_state": {"method": "r²SCAN", "program": "dft", "energy_above_hull_meV_per_atom": 97, "magnetic_order": "antiferromagnetic"}, "notes_on_the_results": {"notes": ["Every transition is moved up by 1.35 eV, which makes the least direct gap 1.70 eV, as in HSE06. The band gap in HSE06 is 1.66 eV, and without phonons nothing is absorbed between the two.", "The transition across r²SCAN's least direct gap is weak: its Kane energy 2|p|²/m is 0.02 eV, as a mean over polarisations. Several states lie at each end, and the Kane energy is summed over those at one end. The first transition at that point whose mean Kane energy is 1 eV or more lies 1.04 eV higher.", "The polarisations' onsets lie close together: their spread, from where one reaches 1 per μm to where all do, is 0.04 eV.", "Up to 9 eV, the mean ε₂, smoothed, has peaks of 2.6 at 2.2 eV, 6.0 at 2.8 eV, 5.0 at 3.5 eV and 8.0 at 7.5 eV.", "Light of 589 nm lies above the direct gap, so the index there is the real part of a complex one, which we haven't tested and which can change fast with the wavelength. The mean index rises by 0.1543 from 656 to 486 nm, for an Abbe number of 12.9, which doesn't count, since the crystal absorbs at or near those wavelengths.", "Sunlight (AM1.5G) offers 23.7 mA/cm² above the band gap of 1.66 eV, of which a film 500 nm thick on a mirror, with no reflection at its front, absorbs 22.3. With only the radiative loss of a perfect absorber with that gap, a film's efficiency would be 28.0%. That is as uncertain as the absorption near the edge.", "The shift exceeds the gap that it corrects, so the strength of the absorption near the edge is uncertain. Where that absorption is strong, the index is uncertain too, even at long wavelengths. In a magnet one shift for all transitions is crude, and those within an ion's own shell, which colour many such crystals, are missing. With Bi, spin–orbit coupling could lower the edge by anything from almost nothing to about 1.2 eV, depending on which states form it. If p, d or f levels of Bi form a band edge, spin–orbit coupling mixes them, which can brighten a weak or forbidden transition, though not one that parity forbids.", "HSE06 can hold up moments and open a false gap in a compound of a 4d or 5d metal that is really a metal, as many ruthenates and molybdates are.", "The remaining notes are on the crystal's structure and ground state.", "The crystal's relaxation began in space group Pnma with 32 atoms in the primitive cell, and didn't keep that symmetry.", "One compound that might be among its lowest competing phases, Bi₁₅Ru₁₆O₅₅ (from the Materials Project, space group Cm, with 172 atoms in its primitive cell), went uncalculated, so the energy above the hull may be too low.", "The ground state's band edges weren't searched for again with spin–orbit coupling, so its gap with that may be too wide.", "Without a U, the gap in r²SCAN of a compound with moments on an open d shell can be several times too narrow."]}, "run_times": {"this_property": ["HSE06 single point with band energies (64 atoms, 6 k-points, bands at 3 k-points, spin-polarised): 3.2 min on 32 vCPUs (AMD EPYC).", "r²SCAN single point with independent-particle optics, 2 runs (64 atoms, 48 k-points, spin-polarised): 5.6 min (1 k-point for the optics, 113 empty bands) and 2.6 h (237 empty bands) on 16 vCPUs (AMD EPYC).", "Together these used 45 vCPU-hours."]}}